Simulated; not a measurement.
{"formula": "CsYbS2", "space_group": "R-3m", "property": "optical response and colour of a metal", "method": {"name": "r²SCAN+rVV10", "program": "dft", "known_error": "In our tests on 21 metals, its reflectance near 633 nm missed the measured one by 4 percentage points in the median, but by 19 to 28 in copper, TiN and AuAl₂, and in an earlier test by 38 in VN."}, "notes": ["The spectrum is that of independent particles, without local fields or spin–orbit coupling. The free electrons' damping isn't calculated, but taken as 0.1 eV. The transitions between bands are smeared by 0.1 eV, and their lifetimes, which would smooth peaks and dips, are left out.", "A reflectance is a flat surface's at normal incidence, and the colour is that of its mirror reflection in daylight. They and ε are means over polarisations. The film is free-standing and has that mean ε, and the sunlight is AM1.5G. The sphere is far smaller than the wavelength, and a value for a range is a mean over photon energy.", "These are the figures of the magnetic order that is given, and can change much with that order. The plasma energy and colour can be far off if the moments are false. Correlation, which makes the electrons of a narrow f band heavier, is left out, so the real plasma energies are probably lower. r²SCAN+rVV10 misplaces the f levels of Yb, so the transitions from or to them are unreliable.", "The lowest plasmon is taken as the first energy at which ε₁ rises through zero with an ε₂ under 2, or under 5 if that zero is sharp. The strongest peak of energy loss can lie far higher. Over 8 eV ε₁ often grazes zero, so the plasmon can be many eV wide, and another zero could have counted. Its energy hasn't been tested against measurement.", "The remaining notes are on the crystal's structure and ground state.", "r²SCAN binds trivalent Yb too weakly, by about 0.6 eV for each Yb atom beyond its usual error, and divalent YbCl₂ by 0.4, in our tests against measurement. It also puts Yb's filled 4f levels too high, which narrows the gap of a compound of divalent Yb or closes it.", "r²SCAN+rVV10 can give a metal moments that are too large, or that the real one lacks, and can choose the wrong order."], "caution": "The crystal's structure or ground state is in some doubt; see the notes after the results.", "structure": {"cell": {"a": 4.036, "c": 23.775}, "sites": [["Cs", "3a", 0, 0, 0], ["Yb", "3b", 0, 0, 0.5], ["S", "6c", 0, 0, 0.2262]], "relaxed_in": "r²SCAN+rVV10", "starting_structure": "a calculated one from the Materials Project"}, "values": {"unscreened_plasma_energy_of_free_electrons_eV": 0.56, "polarisation_of_plasmon_and_onset": "across c", "lowest_plasmon_eV": 13.6, "interband_onset_eV": null, "reflectance_percent": {"450 nm": 19, "550 nm": 14, "633 nm": 13, "650 nm": 14}, "permittivity_at_633_nm": {"ε1": 4.3, "ε2": 1.1}, "interband_ε2": {"0.5 eV": 0.74, "0.75 eV": 6.0, "1 eV": 2.6, "1.25 eV": 1.2, "1.5 eV": 0.9, "2 eV": 0.91, "3 eV": 1.6, "5 eV": 3.3}, "colour_CIELAB": {"L*": 44, "a*": 4, "b*": -10, "C*": 10}, "sunlight_absorbed_by_an_opaque_piece_percent": 84, "daylight_through_a_10_nm_film_percent": 90, "width_of_hyperbolic_range_eV": null, "absorption_of_a_small_sphere_in_water_um2_per_um3": {"400 to 700 nm": 2.7, "700 to 1350 nm": 3.3}, "mean_interband_ε2_from_800_to_2500_nm": 2.5}, "ground_state": {"method": "r²SCAN+rVV10", "program": "dft", "energy_above_hull_meV_per_atom": 0, "magnetic_order": "antiferromagnetic"}, "notes_on_the_results": {"notes": ["The free electrons' plasma energy is 0.56 eV (0.7 across c and 0.2 along c). The plasmon is given for light polarised across c, where the crystal conducts best. That polarisation's ε₁ first rises through zero at 0.27 eV, but with an ε₂ of 3.5 that is too damped to count as a plasmon. With such a loss a zero counts only if its width is under a fifth of its energy, and this one's width is 0.12 eV, which depends on the assumed damping. The lowest zero that is sharp, or has little loss, is the plasmon at 13.60 eV.", "Up to 8 eV, the mean ε₂ of the transitions between bands has local peaks of 6.0 at 0.8 eV, 1.6 at 1.8 eV and 4.9 at 4.5 eV. For light polarised across c, the ε₂ of the transitions between bands is already over 1 at 0.3 eV, the lowest energy that is looked at, so no onset is given. But it falls under 1 higher up. Counting only energies below 5 eV, it stays there longest from 2.08 eV, and that stretch ends at 3.27 eV. A clear window, in which it stays under 1 just above the plasmon, is looked for only where the plasmon lies under 5 eV.", "At 633 nm, depending on the polarisation, it reflects 12% across c and 15% along c, a contrast of 3 points.", "Between 0.5 and 5 eV, a small sphere of it in water absorbs with its most prominent peak at 0.86 eV, where its cross-section for each volume is 6.1 μm² per μm³ and ε is 1.2 + 4.2i for the polarisation that absorbs most. By 5 eV that cross-section has risen further, to 22. The sphere's plasmon needs ε₁ near −3.5 and a small ε₂.", "Between 0.3 and 8 eV, ε₁ has opposite signs for two polarisations over no range that is 0.05 eV wide, so it isn't hyperbolic.", "The order of its spins splits polarisations that the structure makes alike, so its contrast between polarisations and any hyperbolic range may owe something to that order, and aren't given as values.", "The remaining notes are on the crystal's structure and ground state.", "With an open 4f shell on Yb, the crystal may really have a gap: in our tests r²SCAN left none in NaYbS₂, to which HSE06 gave 2.2 eV."]}, "run_times": {"this_property": ["r²SCAN+rVV10 single point with independent-particle optics (8 atoms, 1,568 k-points, 72 empty bands, spin-polarised): 2.5 h on 16 vCPUs (AMD EPYC)."]}}